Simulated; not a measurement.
{"material": "amorphous Si₆₅N₃₅ at 2.270 g/cm³", "family": "covalent amorphous films", "design": {"base": "Si", "second": "N", "second_percent": 35, "third": null, "third_percent": 0, "fourth": null, "fourth_percent": 0, "packing": 85}, "nominal_atomic_percent": {"N": 35.0, "Si": 65.0}, "method": "One cell of this glass, which learned potentials quenched from the melt and DFT then relaxed. One cell's values scatter about the glass's. Springs hindered gas molecules from forming while it was hot, and where there is Si they also hinder any O from bonding to C or H. The density is an input. So fast a quench leaves far more dangling bonds than a real film has, and the composition may really crystallise or unmix. VASP then calculated the cells in r²SCAN+rVV10 at one k-point, without spin. A cell counts as relaxed if no force is over 0.15 eV/Å. A learned potential proposes how the ions follow a strain or a field, and directions in which it slides are pinned. That can leave one cell's modulus a fifth too high. The moduli are Voigt's averages, an upper bound. Neighbours are counted within 0.4 Å of the sum of their covalent radii but not across four-membered rings, and their means are over the atoms other than hydrogen. The mean bond length averages each kind of bond's median, and leaves out bonds to hydrogen. The formation energy is from the elements' crystals and molecules, whose runs had their own cutoff and k-meshes, with no correction. The electrons' responses are plain r²SCAN's. The spectrum is of independent electrons on a finer mesh, with the empty bands raised by HSE06's shift. The index is at 633 nm, from ε∞ in a finite field, with that spectrum's dispersion. A defect's absorption can pull a cell's index below √ε∞.", "check_against_measurements": {"summary": "Against measurements on deposited films, at their measured densities, this method's mean error, and its root-mean-square error in a change, were: Young's modulus 15% high and 31% (9 cases, and 4 with no value); index 31% high and 76% (10 cases, and 7 with no value); dielectric constant κ 4% low and 23% (13 cases, and 1 with no value). Over amorphous materials of all sorts, they were 1% high and 2% for 50 bond lengths, and 1% high and 13% for 53 coordination numbers. The index did no better than predicting no change. No formation energy or thermal conductivity was compared.", "properties": {"Young's modulus": {"bar": "missed, with an error in a change of 31%, against a bar of 22% and 143% for predicting no change", "least_change_taken_as_resolved": "37%"}, "dielectric constant κ": {"bar": "missed, with an error in a change of 23%, against a bar of 15% and 40% for predicting no change", "least_change_taken_as_resolved": "27%"}, "mean bond length": {"bar": "missed, with an error in a change of 2.7% among films, against a bar of 2% and 22% for predicting no change", "least_change_taken_as_resolved": "4%"}, "mean coordination number": {"bar": "missed, with an error in a change of 13% (15% among films), against a bar of 10% and 69% for predicting no change", "least_change_taken_as_resolved": "17%"}}, "failed": {"refractive index": "an error in a change of 76%, against a bar of 3.5% and 18% for predicting no change"}}, "atoms_in_the_cell": {"N": 34, "Si": 64}, "density_g_per_cm3": 2.27, "youngs_modulus_gpa": 118.61, "mean_coordination": 3.592, "mean_bond_length_angstrom": 2.024, "formation_energy_ev_per_atom": -0.406, "pressure_gpa": -2.983, "static_dielectric_constant": 11.828, "refractive_index": 3.072, "bulk_modulus_gpa": 65.203, "shear_modulus_gpa": 49.552, "electronic_dielectric_constant": 8.642, "hse06_gap_between_levels_at_gamma_ev": 0.897, "failures": [], "structure_from_the_learned_potential": {"cubic_cell_side_angstrom": 11.848, "positions_angstrom": {"N": [[3.657, 2.843, 9.074], [9.617, 5.607, 8.481], [2.249, 1.244, 10.984], [7.734, 2.442, 4.326], [4.225, 11.025, 11.576], [8.33, 4.932, 10.903], [5.167, 4.618, 10.644], [0.873, 2.854, 9.113], [6.237, 10.119, 7.299], [6.702, 5.324, 8.501], [0.706, 5.667, 8.306], [2.157, 7.781, 9.271], [10.023, 3.074, 0.547], [3.716, 5.476, 8.362], [9.785, 1.675, 5.48], [4.908, 2.02, 11.59], [6.284, 2.522, 8.959], [9.887, 3.077, 9.443], [11.23, 7.806, 9.678], [0.486, 11.692, 3.573], [0.883, 10.822, 6.446], [7.2, 0.85, 6.733], [11.293, 0.852, 7.922], [0.011, 0.972, 1.161], [11.094, 3.516, 7.047], [5.152, 3.653, 6.728], [11.085, 5.245, 10.823], [3.366, 2.261, 4.997], [2.144, 3.845, 6.79], [11.226, 1.078, 10.664], [0.799, 1.607, 5.66], [2.339, 0.531, 8.298], [0.738, 10.289, 9.256], [8.188, 3.449, 7.066]], "Si": [[11.351, 8.283, 11.417], [10.226, 3.655, 2.261], [5.631, 11.592, 4.1], [0.74, 4.013, 7.826], [8.176, 2.088, 5.982], [5.826, 9.837, 2.476], [10.404, 1.408, 0.297], [6.902, 11.078, 6.013], [2.946, 8.019, 6.327], [7.596, 10.128, 10.845], [3.905, 11.735, 7.817], [7.659, 5.892, 0.399], [3.693, 0.795, 11.844], [5.828, 10.674, 0.334], [0.892, 1.267, 2.573], [9.815, 4.036, 10.931], [10.786, 8.881, 4.824], [2.472, 8.227, 4.092], [9.574, 5.93, 2.01], [1.262, 0.01, 5.117], [5.038, 2.968, 10.146], [10.04, 9.56, 1.149], [3.773, 8.572, 2.127], [3.645, 3.906, 7.684], [4.907, 2.869, 5.231], [1.521, 5.376, 1.72], [0.909, 10.184, 11.053], [4.977, 2.779, 1.419], [8.828, 11.493, 0.597], [6.155, 0.987, 8.16], [3.449, 0.551, 4.391], [3.215, 1.263, 2.171], [8.675, 10.009, 4.848], [5.178, 5.795, 9.304], [6.647, 3.783, 7.786], [8.079, 9.035, 2.78], [8.998, 11.545, 2.996], [11.466, 6.084, 0.472], [0.845, 6.783, 3.428], [11.127, 10.5, 3.127], [0.75, 9.058, 6.398], [7.421, 7.761, 10.689], [0.758, 0.54, 11.525], [5.36, 5.016, 0.513], [3.051, 9.756, 0.136], [4.586, 9.449, 7.658], [6.251, 2.034, 3.516], [11.207, 1.975, 9.262], [9.645, 3.956, 7.928], [8.124, 5.888, 9.412], [5.289, 8.06, 9.645], [11.168, 1.842, 6.475], [6.295, 10.737, 9.0], [2.276, 1.906, 9.377], [11.139, 6.114, 9.314], [2.308, 6.488, 8.132], [0.646, 8.638, 8.772], [10.525, 6.681, 4.084], [0.708, 3.576, 3.157], [0.804, 11.543, 8.026], [9.308, 1.926, 3.765], [3.239, 7.86, 10.684], [1.813, 2.956, 5.313], [3.511, 6.498, 0.861]]}}, "structure_relaxed_by_dft": {"cubic_cell_side_angstrom": 11.848, "positions_angstrom": {"N": [[3.661, 2.818, 9.099], [9.622, 5.604, 8.486], [2.247, 1.205, 11.008], [7.747, 2.429, 4.302], [4.393, 11.047, 11.601], [8.337, 4.939, 10.913], [5.174, 4.62, 10.621], [0.862, 2.835, 9.147], [6.143, 10.128, 7.272], [6.701, 5.302, 8.481], [0.711, 5.637, 8.327], [2.158, 7.768, 9.241], [10.029, 3.067, 0.545], [3.711, 5.444, 8.332], [9.801, 1.697, 5.473], [4.911, 2.024, 11.61], [6.293, 2.51, 8.969], [9.881, 3.072, 9.452], [11.246, 7.801, 9.693], [0.47, 11.717, 3.583], [0.872, 10.81, 6.466], [7.145, 0.888, 6.679], [11.292, 0.842, 7.925], [11.797, 0.962, 1.168], [11.103, 3.495, 7.067], [5.159, 3.608, 6.734], [11.076, 5.257, 10.836], [3.377, 2.227, 4.988], [2.139, 3.791, 6.807], [11.204, 1.053, 10.676], [0.809, 1.59, 5.647], [2.323, 0.536, 8.315], [0.773, 10.29, 9.303], [8.196, 3.428, 7.072]], "Si": [[11.283, 8.33, 11.427], [10.226, 3.648, 2.251], [5.627, 11.538, 4.057], [0.743, 3.984, 7.854], [8.184, 2.086, 5.971], [5.872, 9.79, 2.426], [10.34, 1.382, 0.292], [6.872, 11.073, 6.011], [2.818, 7.996, 6.228], [7.69, 10.052, 10.623], [3.913, 11.724, 7.919], [7.674, 5.896, 0.409], [3.715, 0.762, 0.008], [6.075, 10.763, 0.335], [0.858, 1.287, 2.56], [9.817, 4.037, 10.937], [10.784, 8.84, 4.832], [2.4, 8.58, 3.962], [9.603, 5.912, 2.031], [1.278, 11.825, 5.125], [5.053, 2.962, 10.152], [9.942, 9.705, 1.171], [3.851, 8.503, 2.085], [3.64, 3.861, 7.691], [4.926, 2.79, 5.261], [1.507, 5.442, 1.743], [0.979, 10.172, 11.108], [4.948, 2.799, 1.417], [8.6, 11.575, 0.46], [6.193, 0.966, 8.177], [3.45, 0.496, 4.356], [3.167, 1.26, 2.166], [8.782, 10.108, 5.019], [5.165, 5.783, 9.267], [6.653, 3.757, 7.786], [8.137, 9.268, 2.867], [9.006, 11.516, 3.123], [11.452, 6.114, 0.48], [0.87, 6.926, 3.442], [11.131, 10.496, 3.138], [0.71, 9.044, 6.442], [7.355, 7.742, 10.649], [0.734, 0.51, 11.549], [5.357, 5.02, 0.483], [3.186, 9.76, 0.124], [4.495, 9.443, 7.604], [6.261, 1.997, 3.512], [11.19, 1.953, 9.275], [9.651, 3.949, 7.931], [8.113, 5.877, 9.404], [5.255, 8.032, 9.586], [11.18, 1.827, 6.474], [6.205, 10.74, 8.968], [2.268, 1.895, 9.408], [11.148, 6.11, 9.318], [2.306, 6.479, 8.072], [0.645, 8.647, 8.79], [10.554, 6.604, 4.176], [0.705, 3.606, 3.176], [0.806, 11.535, 8.046], [9.327, 1.919, 3.761], [3.233, 7.856, 10.661], [1.822, 2.938, 5.309], [3.499, 6.475, 0.823]]}}, "run_times": ["melt and quenches on learned NEPs in LAMMPS, and an anneal on PET-MAD-S 1.6, 6 runs (97 to 102 atoms): 2,226 to 2,858 s each on 4 vCPUs (Intel Xeon).", "r²SCAN+rVV10 relaxation in VASP, 6 runs (97 to 102 atoms): 331 to 1,803 s each on 16 vCPUs (AMD EPYC, Intel Xeon).", "r²SCAN response to a field in VASP, 2 runs (97 to 98 atoms): 937 to 3,126 s each on 16 vCPUs (AMD EPYC, Intel Xeon).", "r²SCAN response to a field in VASP (again, by damped steps, as the Born charges had missed their sum rule) (97 atoms): 7,864 s on 16 vCPUs (AMD EPYC).", "r²SCAN+rVV10 force constants in VASP, 2 runs (97 to 98 atoms): 646 to 1,352 s each on 16 vCPUs (AMD EPYC, Intel Xeon).", "r²SCAN+rVV10 elastic constants in VASP, 6 runs (97 to 102 atoms): 1,005 to 1,779 s each on 16 vCPUs (AMD EPYC, Intel Xeon).", "HSE06 levels in VASP, 4 runs (97 to 102 atoms): 132 to 633 s each on 16 vCPUs (AMD EPYC, Intel Xeon).", "r²SCAN optical spectrum in VASP, 4 runs (97 to 102 atoms): 408 to 1,054 s each on 16 vCPUs (AMD EPYC, Intel Xeon).", "r²SCAN response to a field in VASP, with no result, 2 runs: 83 to 125 s each on 16 vCPUs (AMD EPYC)."]}